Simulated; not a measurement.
{"formula": "TlMn3S6", "space_group": "P-3m1", "property": "magnetic ground state among collinear orders", "method": {"name": "r²SCAN+rVV10", "program": "dft", "known_error": "On metals of V to Ni other than oxides and halides in our tests, it told rightly whether a magnet has a net moment or is an antiferromagnet in 82 of 96, made strong magnets' net moments 14% too large on average, and gave moments to 13 of 22 that have no magnetic order. Its competing phases and elements may have used any of our builds. Put on one zero, their energies agreed within 0.13 meV per atom in nine of ten, but about one magnetic run in fifty ended in another state."}, "notes": ["The moments are spins alone, and a site's is that within a sphere whose radius is about 0.4 of its atom's shortest bond.", "A label such as Mn1 counts that element's sites, in the structure's order.", "The values with spin–orbit coupling rest on a further run, with no atom moved and the spins started along c. All the others leave it out.", "The polarisation is averaged over about 0.1 eV.", "Moments that are too large can reverse the polarisation's sign, as they do in iron.", "In our tests, without rVV10, r²SCAN made most magnetic metals' net moments too large, a few by over half. A weak moment can be several times too large, and even a large one may not be real.", "Without a U, r²SCAN+rVV10 can turn an insulating sulfide or selenide with moments into a metal, as r²SCAN did GaV₄S₈ in our tests, though most such metals had no gap in HSE06 either."], "caution": "Some of these results are doubtful; see the notes after them.", "values": {"magnetic_order": "ferromagnetic", "kind_of_order_is_decided_in_this_method": false, "net_moment_μB_per_formula_unit": 9.58, "magnetisation_T": 0.59, "site_moments_μB": {"Mn1": 3.09, "Mn2": 3.23, "S1": -0.07, "S2": -0.11, "S3": -0.12}, "spin_polarisation_at_fermi_level_percent": 71, "with_spin_orbit": {"sizes_of_spin_moments_μB": {"Mn": {"from": 3.09, "to": 3.22}}, "net_spin_moment_μB_per_formula_unit": 9.57}, "without_it_on_the_same_k_points": {"sizes_of_spin_moments_μB": {"Mn": {"from": 3.1, "to": 3.23}}, "net_spin_moment_μB_per_formula_unit": 9.63}, "list_of_orders": [{"order": "parallel spins", "energy_meV_per_magnetic_atom": 0}, {"order": "spins opposed in none of the Mn1–Mn1 pairs at 3.40 Å, none of the Mn1–Mn2 pairs at 5.49 Å and all of the Mn2–Mn2 pairs at 8.05 Å", "energy_meV_per_magnetic_atom": 0.8}, {"order": "spins opposed in none of the Mn1–Mn1 pairs at 3.40 Å, half of the Mn1–Mn2 pairs at 5.49 Å and all of the Mn2–Mn2 pairs at 8.05 Å", "energy_meV_per_magnetic_atom": 8.2}]}, "structure": {"cell": {"a": 3.398, "c": 19.024}, "sites": [["Tl", "1a", 0, 0, 0], ["Mn", "1b", 0, 0, 0.5], ["Mn", "2c", 0, 0, 0.2115], ["S", "2d", "1/3", "2/3", 0.1405], ["S", "2d", "1/3", "2/3", 0.432], ["S", "2d", "1/3", "2/3", 0.7206]], "relaxed_in": "r²SCAN+rVV10", "starting_structure": "a calculated one, made by putting other elements into a structure from the Materials Project or the Crystallography Open Database and relaxing it with the learned potential PET-OMat"}, "ground_state": {"method": "r²SCAN+rVV10", "program": "dft", "energy_above_hull_meV_per_atom": 21}, "notes_on_the_results": {"notes": ["By their coarse meshes of k-points, the list's energies can be several meV off.", "The crystal's relaxation moved far from the starting structure.", "The magnetic order is undecided, since the lowest states are too close to rank with confidence. One of them has opposed spins and no net moment, and the values are for another.", "This is the lowest state found from 15 collinear starts. The list's distances and energies, per Mn, are from rougher runs with fewer k-points, on the structure relaxed from parallel spins. With the two compared states relaxed and with the full k-points, the best other state lies 1.0 meV per Mn higher. The list leaves out further states, from +10.5 up."]}}